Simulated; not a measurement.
{"step": "O–H → H on another O, sought towards the channel's middle, in a cell of charge +1", "site": "one of the stack's own O atoms", "place": "5.7 Å into the amorphous SiO₂ from interface 2, amorphous InGaZnO₄ over amorphous SiO₂", "stack": "amorphous SiO₂ on amorphous InGaZnO₄ (model 2)", "series": ["a proton's hop in amorphous SiO₂, towards the channel's middle, in a stack of amorphous SiO₂ on amorphous InGaZnO₄ (model 2), by its depth at interface 2, amorphous InGaZnO₄ over amorphous SiO₂"], "model": "The clean cell has 245 atoms and is 11.0 × 11.0 Å in the plane. It repeats 14 Å of amorphous InGaZnO₄ and 13 Å of amorphous SiO₂, with no vacuum. The periodic stack has 14 Å of amorphous InGaZnO₄ and 13 Å of amorphous SiO₂, with two abrupt interfaces and no hydrogen. Both glasses were melted and quenched together, with walls to keep their cations from mixing, on the learned potential NEP89, and then annealed on the learned potential PET-MAD, while a restraint kept the layers from polarising along the normal. This one was chosen from 8 that r²SCAN relaxed, by their energies, gaps, built-in fields and odd coordinations. r²SCAN aged it by keeping whichever of 280 local disturbances lowered it, and relaxed its atoms and its period at a fixed area. It is one model of many possible local structures.", "method": "Plane-wave PAW DFT in our DFT code, with waves that fade out about a cutoff of 510 eV and end at 561, the one k-point (¼, ¼, ¼) and 0.01 eV of Gaussian smearing. A model of springs sketched routes for this step, with its possible partners and the sides from which they meet. A learned potential followed those, and proposed 4 routes. The meta-GGA r²SCAN took a single point at each one's top, and relaxed the ends of the lowest 1, with all atoms free in a fixed lattice. It ran a climbing-image nudged elastic band of five inner images on 1 of them. The screened hybrid HSE06 then relaxed that route's ends and band again. The values in the double range-separated hybrid HISS are single points on HSE06's structures. A charge's periodic images are removed by this study's own solution of Komsa and Pasquarello's model for layered dielectrics. A band edge is the bulk's in the same functional, lined up by the potential in its layer. Every functional's start, top and end were solved with a search for lower electronic states. This is one step at one site of one model, and another mechanism can be lower. The energies have no vibrations, tunnelling or temperature.", "known_errors": "Against 10 measured activation energies of H₂'s reaction with dangling bonds and of the H's loss, with zero-point terms, HSE06 was 0.35 eV off on average (16% of their size). That missed our marks, but beat predicting no change between like cases. The others' mean misses were: HISS 0.36 eV (17%), r²SCAN 0.39 eV (18%). At the Si and Ge of a channel, its barriers counted from H₂ in the gas were on average 0.33 eV too low (21%), and its energies to free an H atom 0.48 eV too high (18%). Some of the measured barriers count from H₂ dissolved in the oxide, which could move that first error by 0.1 eV (6%) either way. Those are all in Si, SiGe, SiC or SiO₂, and no other material's, passivant's or step's energy was checked. In 162 cases drawn at random, a wider search from another seed found a top over 0.1 eV lower in r²SCAN for 11, by up to 1.05 eV (65% of its barrier). In 124 cases, VASP's r²SCAN barrier on the same structures differed by 0.01 eV on average (0.9%).", "conventions": "The reaction energy is the end's less the start's. Each is this route's own local minimum, with the reactants or the products side by side, and their lowest form can lie well under it. Atoms keep their numbers in the clean stack, but for added ones and the site's own H, which follow those, and z runs across the layers. Each near atom is given in one periodic image, so a bond may cross the cell's edge. An IAO charge is an atom's charge in our DFT code's intrinsic atomic orbitals. This thin cell's gap is wider than the bulk's, so it can hold a carrier on atoms that it would leave in a thick layer.", "bonds_in_HSE06": {"broken": ["O132–H246"], "formed": ["O196–H246"]}, "barrier_eV": {"HSE06": 0.17, "HISS": 0.22, "r²SCAN": 0.14}, "reverse_barrier_eV": {"HSE06": 0.31, "HISS": 0.34, "r²SCAN": 0.28}, "reaction_energy_eV": {"HSE06": -0.14, "HISS": -0.13, "r²SCAN": -0.15}, "agreement_of_the_functionals": {"spread_of_the_barrier": "0.08 eV, or 47% of HSE06's barrier", "all_give_the_reaction_energy_one_sign": true}, "paths": {"HSE06": {"distance_along_it_angstrom": [0.0, 0.46, 0.89, 1.34, 1.82, 2.25, 2.69], "uncorrected_energy_eV": [0.0, 0.02, 0.09, 0.16, 0.2, -0.06, -0.09], "lengths_angstrom": {"O132–H246": [0.97, 0.97, 0.98, 1.0, 1.12, 1.62, 1.82], "O196–H246": [3.05, 2.63, 2.22, 1.79, 1.34, 1.01, 0.99]}}, "r²SCAN": {"distance_along_it_angstrom": [0.0, 0.47, 0.94, 1.47, 1.8, 2.27, 2.83], "uncorrected_energy_eV": [0.0, 0.02, 0.08, 0.15, 0.17, -0.08, -0.1], "lengths_angstrom": {"O132–H246": [0.97, 0.97, 0.98, 1.01, 1.11, 1.65, 1.82], "O196–H246": [2.97, 2.62, 2.18, 1.68, 1.38, 1.01, 0.99]}}}, "hydrogen's_vibrations_in_r²SCAN": {"moving_atoms_with_all_others_held": ["H246"], "harmonic_modes_per_cm": {"start": [386, 1078, 3599], "top": [732, 1393, 1736], "end": [687, 1226, 3163]}, "note": "The top's unstable mode needs atoms that are held here, so it isn't among these, and the top's zero-point term keeps a mode too many.", "zero_point_energy_to_add_eV": {"barrier": {"H": -0.074, "D": -0.053}, "reverse_barrier": {"H": -0.075, "D": -0.053}, "reaction_energy": {"H": 0.001, "D": 0.001}}}, "rates": {"about": "Estimates as (kT/h) exp(−barrier/kT), with any zero-point term above, and with no entropy or tunnelling. They are for atoms that already lie as at that end, so the supply of a reactant isn't in them. A barrier under 0.15 eV has none, nor has a path with no top between its ends, or an end that is held or that lies over a dip. The isotope ratio is from the harmonic partition functions of the modes above. An error of 0.1 eV is a factor of 18 at 125 °C, and of 6 at 400 °C.", "reverse at 125 °C": {"log10_per_second": {"HSE06": 9.9, "HISS": 9.6, "r²SCAN": 10.3}, "spread_in_decades": 0.7, "rate_over_that_with_D_for_every_moving_H": 1.9}, "reverse at 400 °C": {"log10_per_second": {"HSE06": 11.4, "HISS": 11.2, "r²SCAN": 11.6}, "spread_in_decades": 0.4, "rate_over_that_with_D_for_every_moving_H": 1.4}}, "electrons_in_HSE06": {"gap of amorphous InGaZnO₄, eV": 2.62, "start": {"iao_charges": {"H246": 0.47, "O132": -0.75, "O196": -0.94}}, "top": {"iao_charges": {"H246": 0.4, "O132": -0.79, "O196": -0.87}}, "end": {"iao_charges": {"H246": 0.42, "O132": -0.9, "O196": -0.76}}}, "ends_in_HSE06": {"start": [{"atom": "H246", "bonds_angstrom": {"O132": 0.967}}, {"atom": "O132", "bonds_angstrom": {"H246": 0.967, "Si167": 1.761, "Si155": 1.8}, "bond_angles_degrees": [116.8, 117.0, 121.3]}, {"atom": "O196", "bonds_angstrom": {"Si175": 1.627, "Si162": 1.639}, "bond_angles_degrees": [130.6]}], "end": [{"atom": "H246", "bonds_angstrom": {"O196": 0.986}}, {"atom": "O132", "bonds_angstrom": {"Si155": 1.664, "Si167": 1.665}, "bond_angles_degrees": [118.6]}, {"atom": "O196", "bonds_angstrom": {"H246": 0.986, "Si162": 1.743, "Si175": 1.758}, "bond_angles_degrees": [113.5, 114.6, 129.8]}]}, "near_atoms_in_HSE06_angstrom": {"start": {"H246": [-0.89, 0.21, -1.29], "O132": [-0.3, 0.96, -1.1], "O196": [0.63, -0.58, 1.23], "Si155": [-0.76, 2.04, 0.26], "Si167": [1.4, 0.9, -1.53], "O213": [1.64, -0.67, -1.67], "O93": [-0.1, 1.79, 1.69], "Si175": [0.85, 0.6, 2.34], "Si162": [0.19, -2.15, 1.41], "O229": [1.74, 1.91, -0.29], "O114": [-0.68, -2.57, 0.11], "O138": [-2.32, 1.76, 0.25], "O242": [-0.25, 3.47, -0.28], "O216": [1.6, -2.94, 1.29], "O206": [2.31, 1.0, 2.76], "O198": [0.12, 0.12, 3.71], "O203": [1.89, 1.69, -2.86], "O100": [-0.51, -2.43, 2.79], "Si147": [1.38, 3.55, -0.36], "O240": [-2.44, 0.28, 3.37], "O197": [-2.77, -2.78, -1.36], "Si159": [2.73, -3.13, 2.41]}, "top, those over 0.1 Å from the start": {"H246": [0.0, 0.0, 0.0], "O132": [-0.19, 0.77, -0.79], "O196": [0.39, -0.53, 1.17], "O213": [1.75, -0.64, -1.59], "O229": [1.87, 1.96, -0.25], "O114": [-0.69, -2.67, 0.15], "O216": [1.62, -2.77, 1.33], "O206": [2.29, 0.88, 2.72], "O203": [1.8, 1.72, -2.82]}, "end, those over 0.1 Å from the start": {"H246": [0.18, -0.32, 0.29], "O132": [-0.25, 0.9, -1.0], "O196": [0.45, -0.62, 1.19], "Si155": [-0.77, 2.02, 0.11], "O213": [1.72, -0.6, -1.62], "Si175": [0.78, 0.67, 2.33], "Si162": [0.12, -2.31, 1.47], "O229": [1.84, 1.97, -0.29], "O114": [-0.72, -2.72, 0.19], "O206": [2.28, 0.91, 2.71]}}, "run_times": ["r²SCAN relaxation in our DFT code (245 atoms): 64 s on 16 vCPUs (AMD EPYC).", "r²SCAN single point with a search for lower states in our DFT code, 4 runs (245 to 246 atoms): 115 to 137 s each on 16 vCPUs (AMD EPYC).", "sketches of the reaction's routes from a model of springs, 2 runs: 5 s each on 2 vCPUs (AMD EPYC).", "searches for saddles and their ends with a learned potential, and not DFT, 2 runs (246 atoms): 18 to 20 s each on one shared H100.", "r²SCAN single point in our DFT code, 11 runs (246 atoms): 34 to 64 s each on 16 vCPUs (AMD EPYC).", "r²SCAN relaxation of a reaction's end in our DFT code, 14 runs (246 atoms): 68 to 121 s each on 16 vCPUs (AMD EPYC).", "r²SCAN elastic band in our DFT code, 2 runs (246 atoms): 646 to 936 s each on 16 vCPUs (AMD EPYC, Intel Xeon).", "HSE06 relaxation in our DFT code (245 atoms): 499 s on 16 vCPUs (AMD EPYC).", "HSE06 single point with a search for lower states in our DFT code, 3 runs (245 to 246 atoms): 36 s each on one H200.", "HSE06 relaxation of a reaction's end in our DFT code (246 atoms): 15 s on one H200.", "HSE06 relaxation of a reaction's end in our DFT code (246 atoms): 25 s on one H100.", "HSE06 elastic band in our DFT code (246 atoms): 85 s on one H200.", "HSE06 single point with a search for lower states in our DFT code (246 atoms): 42 s on one H100.", "HISS single point with a search for lower states in our DFT code, 4 runs (245 to 246 atoms): 49 to 61 s each on one H200.", "r²SCAN displacements of hydrogen in our DFT code, 3 runs (246 atoms): 145 to 177 s each on 16 vCPUs (AMD EPYC).", "search of the reaction's routes with the learned potential PET-MAD (246 atoms): 760 s on 16 vCPUs (AMD EPYC)."]}